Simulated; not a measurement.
{"formula": "FeCo", "space_group": "Pm-3m", "property": "dilute substitutional solute", "of": {"solute": "Pt"}, "method": {"name": "r²SCAN supercell, relaxed in a fixed cell and corrected for its strain", "program": "dft", "known_error": "In pure non-magnetic metals, plain r²SCAN missed 22 measured heats of solution by 0.13 eV on average and up to 0.5, 32 changes of volume by 0.6 Å³ and up to 3.8, with transition metals' the worst, and 18 bindings with a vacancy by 0.07 eV and up to 0.2, and all three heats at saturation were 0.3 to 0.7 eV too high; no compound was checked; no magnet was checked in this functional."}, "notes": ["Those differ slightly, which adds to the error of any difference between the runs, and can by itself fail a check.", "One atom of Pt took the place of one of Co or Fe in a ferromagnetic supercell of 64 atoms that repeats every 9.8 Å, and the atoms were relaxed in the fixed cell. Each of two unlike sites was calculated.", "No site between the atoms was calculated. Each relaxation kept its starting symmetry, so a lower form with less would have been missed. Zero-point motion and the entropy of vibrations are left out.", "The remaining notes are on the crystal's structure and ground state.", "r²SCAN can give a metal moments that are too large, or that the real one lacks, and can choose the wrong order."], "values": {"replaces": "Co", "heat_of_solution_from_its_element_eV": -0.09, "chemical_potential_of_the_replaced_atom_for_that_heat_from_its_element_eV": -0.33, "replaces_at_saturation": "Fe", "heat_of_solution_at_saturation_eV": 0.45, "change_of_volume_Å3_per_solute_atom": 6.5, "solute_moment_μB": 0.6}, "structure": {"cell": {"a": 2.838}, "sites": [["Fe", "1a", 0, 0, 0], ["Co", "1b", 0.5, 0.5, 0.5]], "relaxed_in": "r²SCAN", "starting_structure": "a measured one from the Crystallography Open Database"}, "ground_state": {"method": "r²SCAN", "program": "dft", "energy_above_hull_meV_per_atom": 0, "magnetic_order": "ferromagnetic"}, "notes_on_the_results": {"notes": ["Its heat of solution on Co is −0.09 eV, counted from fcc Pt (space group Fm-3m), so dissolving it gives off heat. That is for the growth of the host that favours the solute most, with a chemical potential, counted from the element at 0 K, of −0.33 eV for Co, in equilibrium with solid Fe₉Co₇ from the Materials Project. It would be 0.06 eV on Fe, in the growth that favours each. At saturation the heat on Fe is 0.45 eV, with chemical potentials, counted from the elements at 0 K, of −0.37 eV for Pt and −0.40 eV for Fe, in equilibrium with solid Co₃Pt from the Materials Project and solid FeCoPt₂ from OQMD. The higher that is, the less dissolves.", "Relaxing moves the nearest atoms: 8 Fe by 0.08 Å outwards on average; 6 Co by 0.01 Å inwards on average. By the cell's stress and the host's bulk modulus, each atom of Pt would swell the crystal by 6.5 Å³, or 57% of a mean atom's volume. For the fixed cell's strain, 0.02 eV has been taken off its energy there. The Pt has a moment of 0.58 μB, along the host's. It changes the crystal's net moment by −0.84 μB."]}, "run_times": {"this_property": ["Choice of a supercell: 4 s on 16 vCPUs (AMD EPYC).", "r²SCAN single point, 3 runs (2 atoms, 6,912 k-points, spin-polarised): 5 to 9 s each on 4 vCPUs (AMD EPYC), summing to 22 s.", "r²SCAN single point, 4 runs (64 atoms, spin-polarised): from 32 s (3×3×3 k-mesh) to 2.0 min (6×6×6 k-mesh) on 16 vCPUs (AMD EPYC), summing to 4.9 min.", "r²SCAN relaxation in a fixed cell, 4 runs (64 atoms, 3×3×3 k-mesh, spin-polarised): from 32 s (4 steps) to 46 s (5 steps) on 16 vCPUs (AMD EPYC), summing to 2.7 min.", "r²SCAN single point, 2 runs (64 atoms, 3×3×3 k-mesh, spin-polarised): 75 to 77 s each on 16 vCPUs (AMD EPYC).", "Together these used 2.7 vCPU-hours.", "Its runs, timed or not, include those on the perfect crystal, but not any shared ones behind its elements' energies and its competing phases."]}}